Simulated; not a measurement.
{"subject": "A step of wet etching: the Si–Si bond of SiH₂(OH)–Si(GeH₃)₃, attacked in water by HF, with 3 further water molecules", "context": "The cluster is a free molecule that stands for one site of SiGe, with no lattice to hold it. The etchant is met in dilute HF. Clusters and etchants are crossed systematically, so this needn't be a workable etch, and one step's rate isn't a film's etch rate.", "cluster_smiles": "O[SiH2:1][Si:2]([GeH3])([GeH3])[GeH3]", "etchant_smiles": "[FH:3]", "numbered_atoms": "1 is the centre, 2 leaves it, and 3 or an atom like it attacks. Protons on N, O, S and halogens are free to move, so the names are of the starting forms.", "total_charge": 0, "method": {"search": "A learned potential (OrbMol-v2), with a correction for the solvent that we fitted to DFT, searched at random for the complexes, intermediates and saddles, with protons passing directly or by way of the other molecules. It kept only paths on which the named etchant breaks the named bond, though a water may bind the centre too, and which leave the cluster's other bonds whole. So an attack by another of the molecules, on another bond or on a capping group may be faster. Most of that search ran on a quicker network that we taught to copy the potential, which then refined the lowest. All structures are closed shells, so no path by way of radicals, or of the solid's own electrons and holes, was searched.", "structures_and_vibrations": "B3LYP-D4 in PySCF, in a C-PCM continuum of water with SMD's radii (but at least 2 Å for metals), then converged the lowest candidates, followed each saddle downhill to both its ends by relaxations in short steps, and gave the vibrations, by differences of its forces. Its basis is def2-SVP on H to F, and def2-TZVP on heavier atoms without the main groups' f functions, with diffuse functions on N, chalcogens and halogens. Every structure, vibration and energy here is from DFT or beyond. ", "energies": "Final energies are single points by PySCF, in the def2-TZVPD basis with density fitting, in SMD's continuum of water at 25 °C, with SMD18's radii for Br and I and at least 2 Å for each metal. Elements past Kr have def2's scalar-relativistic core potentials, and there is no other relativity, no spin–orbit coupling and no counterpoise correction. The second continuum is C-PCM, with 1.2 times the van der Waals radii (1.32 Å for H, and at least 2.4 Å for metals) and no surface tensions. The values in a vacuum are on the same structures. There most ions with two or more negative charges don't bind their last electrons, which only the basis holds in. CCSD(T) is a composite estimate of its basis limit in a vacuum, with ωB97M-V's solvation energy added: Hartree–Fock in quadruple zeta, MP2's correlation extrapolated from triple and quadruple zeta (both by PySCF), and Psi4's DLPNO-CCSD(T) less its local MP2 in triple zeta, with its normal cut-offs, but for a tight one on pairs and looser ones on triples. The bases are jun-cc-pV(n+d)Z for H, B to F and Al to Cl, cc-pwCVnZ for the d block, and aug-cc-pwCVnZ less its highest diffuse shell for the heavier p block, with core potentials from Cu on. The d block's outer cores and the heavier p block's d shells are correlated, and other cores are frozen. On 14 small reactions of ours, the local approximation was 0.014 eV (0.6% of their mean size) from canonical CCSD(T) on average, and at most 0.04 eV (3%), and bound every complex a little too weakly.", "charges_and_bond_orders": "Charges, Wiberg's bond orders (both in intrinsic atomic orbitals) and frontier levels are ωB97M-V's in SMD. Atoms are numbered by their lines in that point's own structure, and angles are in degrees.", "free_energies": "A free energy adds to each method's energy the zero-point and thermal terms of a rigid rotor and harmonic oscillator, with Grimme's free-rotor entropy for soft modes, at 1 mol/L. Each state is the lowest arrangement that was found for it, with no symmetry number or entropy of conformers, so values are for one bond. Changes of conformer and of hydrogen bonds, the moves of protons away from an intermediate's centre or within the reactants' and products' complexes, and a metal's uptake of water are all taken to be fast.", "barriers_and_rates": "The barrier is the largest rise in free energy along the path, from the separate reactants, their complex, or any intermediate that is reached before that rise's top. B3LYP-D4, with estimated thermal terms, judges which minima off the path are so reached. But where such a minimum seemed deep enough to raise the barrier, and its way in lay within about 30 kJ/mol of that top, ωB97M-V at 25 °C settles it for all methods. Every method's barrier is along the path that is lowest by ωB97M-V, which needn't be its own lowest. Rates are Eyring's, with no tunnelling or recrossing. The continuum is that of pure water at 25 °C at every temperature, which is a rough stand-in for a hot or concentrated bath, and its own entropy is counted in the energy. Bringing molecules together costs a gas's entropy here, so a barrier from the separate reactants probably grows too fast with temperature, by roughly 15 kJ/mol in 100 K, and these rates give no reliable activation energy."}, "known_errors": "These calculations missed their check against measurements, in every method. On 31 measured rates of molecules in water, ωB97M-V's barriers are 13 kJ/mol (17%) off on average, which is over a hundredfold in rate. It orders 49 of 53 clearly different pairs of molecules' rates rightly, but its differences are about as far off as the measured ones are large. Against 19 etch rates of Si, Ge and their compounds, each taken as one site's barrier, it's 27 kJ/mol (30%) off, and orders only 16 of 21 clear pairs rightly, so it doesn't predict selectivities. Its 22 activation energies are 30 kJ/mol (51%) too low on average. No molecule tested an oxidation, fluoride's attack on Si, or any bond of Si or Ge but Si–O, and nothing tested HfO₂, ZrO₂, a low-k film or any III–V compound but AlN. For Si–Si and Si–H bonds, ωB97M-V's barriers are 4 kJ/mol (5%) off on average against five etch rates of silicon, in baths with no oxidant. In our own tests, three new searches in place of the one, with an earlier and less thorough way of following them up, moved 102 barriers by 4 kJ/mol (6%) on average, 13 of them by over 10, and by at most 26. Converging and vibrating the structures again in a triple-zeta basis on every atom moved 21 smaller cases' barriers by 1.2 kJ/mol (1.4%) on average, and by at most 4. The forces leave out the grid's response. Adding it, on a finer grid, moved 34 structures' free energies by 0.3 kJ/mol on average (0.4% of a typical barrier), and by at most 3.", "separate_reactants": {"about": "The zero of every level is the cluster alone at 1 mol/L, and the etchant together with its waters at 1 mol/L, each in the continuum.", "cluster": {"centre": "Si2", "centre's_charge": 0.9, "centre's_neighbours": [{"atoms": "Si2–Si3", "group": "Si(Ge)(Ge)(Ge), which leaves", "length_ang": 2.341, "bond_order": 0.95, "charge": -0.11}, {"atoms": "Si2–O1", "group": "OH", "length_ang": 1.671, "bond_order": 0.75, "charge": -0.91, "hydrogen_bonds_accepted": 0, "angle_from_the_leaving_atom": 112}, {"atoms": "Si2–H8", "group": "H", "length_ang": 1.484, "bond_order": 0.93, "charge": -0.15, "angle_from_the_leaving_atom": 112}, {"atoms": "Si2–H9", "group": "H", "length_ang": 1.49, "bond_order": 0.9, "charge": -0.17, "angle_from_the_leaving_atom": 110}], "highest_filled_eV": -9.312, "lowest_empty_eV": 0.725, "imaginary_modes_counted_as_real_per_cm": ["11i"]}, "etchant_with_its_waters": {"molecules": "HF + 3 H₂O", "highest_filled_eV": -11.694}}, "mechanism": "associative: the centre takes a new group, and the bond breaks afterwards", "lowest_path_found": [{"point": "the reactants' complex", "molecules": "Ge₃Si₂H₁₂O + HF + 3 H₂O", "free_energy_at_25_C_kJ_per_mol": {"ωB97M-V": 21.7, "PBE0-D3(BJ)": 15.8, "r²SCAN-D4": 17.6, "LC-ωPBE-D3(BJ)": 20.3, "ωB97M-V in C-PCM": 27.9}, "energy_without_thermal_terms_by_ωB97M-V_kJ_per_mol": -37.0, "centre": "Si2", "centre's_charge": 0.89, "centre's_neighbours": [{"atoms": "Si2–Si3", "group": "Si(Ge)(Ge)(Ge), which leaves", "length_ang": 2.344, "bond_order": 0.95, "charge": -0.11}, {"atoms": "Si2–O1", "group": "OH", "length_ang": 1.665, "bond_order": 0.75, "charge": -0.9, "hydrogen_bonds_accepted": 1, "angle_from_the_leaving_atom": 112}, {"atoms": "Si2–H12", "group": "H", "length_ang": 1.49, "bond_order": 0.9, "charge": -0.17, "angle_from_the_leaving_atom": 110}, {"atoms": "Si2–H13", "group": "H", "length_ang": 1.485, "bond_order": 0.93, "charge": -0.15, "angle_from_the_leaving_atom": 111}], "imaginary_modes_counted_as_real_per_cm": ["14i"]}, {"point": "saddle 1", "what": "Between the two ends of its descents, Si2–F7 forms, H23 moves from F7 to O10 and H28 moves from O10 to O9.", "unstable_mode_per_cm": "546i", "that_mode_mostly_changes": ["O9–H28", "O10–H28"], "free_energy_at_25_C_kJ_per_mol": {"ωB97M-V": 55.7, "PBE0-D3(BJ)": 57.6, "r²SCAN-D4": 51.3, "LC-ωPBE-D3(BJ)": 55.9, "ωB97M-V in C-PCM": 68.9}, "energy_without_thermal_terms_by_ωB97M-V_kJ_per_mol": -10.4, "centre": "Si2", "centre's_charge": 0.93, "centre's_neighbours": [{"atoms": "Si2–Si3", "group": "Si(Ge)(Ge)(Ge), which leaves", "length_ang": 2.368, "bond_order": 0.91, "charge": -0.1}, {"atoms": "Si2–O1", "group": "OH", "length_ang": 1.783, "bond_order": 0.55, "charge": -0.91, "hydrogen_bonds_accepted": 1, "angle_from_the_leaving_atom": 96}, {"atoms": "Si2–F7", "group": "F", "length_ang": 1.941, "bond_order": 0.31, "charge": -0.65, "hydrogen_bonds_accepted": 1, "angle_from_the_leaving_atom": 87}, {"atoms": "Si2–H12", "group": "H", "length_ang": 1.486, "bond_order": 0.9, "charge": -0.18, "angle_from_the_leaving_atom": 114}, {"atoms": "Si2–H13", "group": "H", "length_ang": 1.481, "bond_order": 0.9, "charge": -0.19, "angle_from_the_leaving_atom": 126}], "other_changing_bonds": [{"atoms": "F7–H23", "length_ang": 1.515, "bond_order": 0.16}, {"atoms": "O9–H28", "length_ang": 1.219, "bond_order": 0.41}, {"atoms": "O10–H28", "length_ang": 1.201, "bond_order": 0.43}]}, {"point": "intermediate 1", "what": "an adduct", "molecules": "Ge₃Si₂H₁₂OF⁻ + H₃O⁺ + 2 H₂O", "free_energy_at_25_C_kJ_per_mol": {"ωB97M-V": 49.6, "PBE0-D3(BJ)": 49.9, "r²SCAN-D4": 44.4, "LC-ωPBE-D3(BJ)": 53.3, "ωB97M-V in C-PCM": 60.4}, "energy_without_thermal_terms_by_ωB97M-V_kJ_per_mol": -17.1, "centre": "Si2", "centre's_charge": 1.0, "centre's_neighbours": [{"atoms": "Si2–Si3", "group": "Si(Ge)(Ge)(Ge), which leaves", "length_ang": 2.362, "bond_order": 0.89, "charge": -0.1}, {"atoms": "Si2–O1", "group": "OH", "length_ang": 1.736, "bond_order": 0.63, "charge": -0.84, "hydrogen_bonds_accepted": 1, "angle_from_the_leaving_atom": 121}, {"atoms": "Si2–F7", "group": "F", "length_ang": 1.816, "bond_order": 0.36, "charge": -0.65, "hydrogen_bonds_accepted": 1, "angle_from_the_leaving_atom": 90}, {"atoms": "Si2–H12", "group": "H", "length_ang": 1.494, "bond_order": 0.88, "charge": -0.2, "angle_from_the_leaving_atom": 119}, {"atoms": "Si2–H13", "group": "H", "length_ang": 1.547, "bond_order": 0.79, "charge": -0.29, "angle_from_the_leaving_atom": 92}]}, {"point": "saddle 2", "what": "Between the two ends of its descents, Si2–Si3 breaks.", "unstable_mode_per_cm": "49i", "that_mode_mostly_changes": ["Si2–Si3"], "free_energy_at_25_C_kJ_per_mol": {"ωB97M-V": 61.5, "PBE0-D3(BJ)": 66.2, "r²SCAN-D4": 65.2, "LC-ωPBE-D3(BJ)": 85.9, "ωB97M-V in C-PCM": 72.8}, "energy_without_thermal_terms_by_ωB97M-V_kJ_per_mol": -2.0, "centre": "Si2", "centre's_charge": 1.4, "centre's_neighbours": [{"atoms": "Si2–Si3", "group": "Si(Ge)(Ge)(Ge), which leaves", "length_ang": 3.321, "bond_order": 0.15, "charge": -0.38}, {"atoms": "Si2–O1", "group": "OH", "length_ang": 1.668, "bond_order": 0.7, "charge": -0.87, "hydrogen_bonds_accepted": 1, "angle_from_the_leaving_atom": 76}, {"atoms": "Si2–F7", "group": "F", "length_ang": 1.632, "bond_order": 0.6, "charge": -0.6, "hydrogen_bonds_accepted": 0, "angle_from_the_leaving_atom": 173}, {"atoms": "Si2–H12", "group": "H", "length_ang": 1.471, "bond_order": 0.87, "charge": -0.2, "angle_from_the_leaving_atom": 72}, {"atoms": "Si2–H13", "group": "H", "length_ang": 1.471, "bond_order": 0.88, "charge": -0.18, "angle_from_the_leaving_atom": 81}]}, {"point": "intermediate 2", "what": "an intermediate with the bond broken and a new group on the centre", "molecules": "Ge₃SiH₉⁻ + SiH₃OF + H₃O⁺ + 2 H₂O", "free_energy_at_25_C_kJ_per_mol": {"ωB97M-V": 53.2, "PBE0-D3(BJ)": 56.2, "r²SCAN-D4": 49.7, "LC-ωPBE-D3(BJ)": 78.4, "ωB97M-V in C-PCM": 65.3}, "energy_without_thermal_terms_by_ωB97M-V_kJ_per_mol": -10.6, "centre": "Si2", "centre's_charge": 1.43, "centre's_neighbours": [{"atoms": "Si2–Si3", "group": "Si(Ge)(Ge)(Ge), which leaves", "length_ang": 4.136, "bond_order": 0, "charge": -0.35}, {"atoms": "Si2–O1", "group": "OH", "length_ang": 1.637, "bond_order": 0.79, "charge": -0.89, "hydrogen_bonds_accepted": 1, "angle_from_the_leaving_atom": 44}, {"atoms": "Si2–F7", "group": "F", "length_ang": 1.635, "bond_order": 0.59, "charge": -0.59, "hydrogen_bonds_accepted": 1, "angle_from_the_leaving_atom": 94}, {"atoms": "Si2–H12", "group": "H", "length_ang": 1.473, "bond_order": 0.89, "charge": -0.19, "angle_from_the_leaving_atom": 77}, {"atoms": "Si2–H13", "group": "H", "length_ang": 1.471, "bond_order": 0.9, "charge": -0.18, "angle_from_the_leaving_atom": 152}]}, {"point": "saddle 3", "what": "Between the two ends of its descents, H11 moves from O1 to Si3 and H26 moves from O9 to O1.", "unstable_mode_per_cm": "841i", "that_mode_mostly_changes": ["O1–H11", "Si3–H11"], "free_energy_at_25_C_kJ_per_mol": {"ωB97M-V": 55.5, "PBE0-D3(BJ)": 53.5, "r²SCAN-D4": 41.4, "LC-ωPBE-D3(BJ)": 73.2, "ωB97M-V in C-PCM": 67.1}, "energy_without_thermal_terms_by_ωB97M-V_kJ_per_mol": 3.3, "centre": "Si2", "centre's_charge": 1.42, "centre's_neighbours": [{"atoms": "Si2–Si3", "group": "Si(Ge)(Ge)(Ge), which leaves", "length_ang": 4.011, "bond_order": 0, "charge": -0.24}, {"atoms": "Si2–O1", "group": "OH", "length_ang": 1.619, "bond_order": 0.85, "charge": -0.94, "hydrogen_bonds_accepted": 1, "angle_from_the_leaving_atom": 45}, {"atoms": "Si2–F7", "group": "F", "length_ang": 1.644, "bond_order": 0.58, "charge": -0.59, "hydrogen_bonds_accepted": 1, "angle_from_the_leaving_atom": 98}, {"atoms": "Si2–H12", "group": "H", "length_ang": 1.477, "bond_order": 0.88, "charge": -0.2, "angle_from_the_leaving_atom": 74}, {"atoms": "Si2–H13", "group": "H", "length_ang": 1.476, "bond_order": 0.89, "charge": -0.19, "angle_from_the_leaving_atom": 153}], "other_changing_bonds": [{"atoms": "O1–H11", "length_ang": 1.216, "bond_order": 0.41}, {"atoms": "O1–H26", "length_ang": 1.531, "bond_order": 0.18}, {"atoms": "Si3–H11", "length_ang": 1.862, "bond_order": 0.49}, {"atoms": "O9–H26", "length_ang": 1.03, "bond_order": 0.64}]}, {"point": "the products' complex", "molecules": "Ge₃SiH₁₀ + SiH₃OF + 3 H₂O", "free_energy_at_25_C_kJ_per_mol": {"ωB97M-V": -88.3, "PBE0-D3(BJ)": -65.9, "r²SCAN-D4": -77.3, "LC-ωPBE-D3(BJ)": -74.3, "ωB97M-V in C-PCM": -80.2}, "energy_without_thermal_terms_by_ωB97M-V_kJ_per_mol": -141.9, "centre": "Si2", "centre's_charge": 1.44, "centre's_neighbours": [{"atoms": "Si2–Si3", "group": "SiH(Ge)(Ge)(Ge), which leaves", "length_ang": 3.98, "bond_order": 0, "charge": 0.12}, {"atoms": "Si2–O1", "group": "OH", "length_ang": 1.628, "bond_order": 0.8, "charge": -0.91, "hydrogen_bonds_accepted": 1}, {"atoms": "Si2–F7", "group": "F", "length_ang": 1.629, "bond_order": 0.61, "charge": -0.6, "hydrogen_bonds_accepted": 0}, {"atoms": "Si2–H12", "group": "H", "length_ang": 1.474, "bond_order": 0.88, "charge": -0.2}, {"atoms": "Si2–H13", "group": "H", "length_ang": 1.473, "bond_order": 0.89, "charge": -0.19}]}], "barrier": {"at_25_C_kJ_per_mol": {"ωB97M-V": 61.5, "PBE0-D3(BJ)": 66.2, "r²SCAN-D4": 65.2, "LC-ωPBE-D3(BJ)": 85.9, "ωB97M-V in C-PCM": 72.8}, "range_over_the_methods_kJ_per_mol": 24.4, "that_range_as_percent_of_ωB97M-V's_barrier": 40, "by_ωB97M-V_it_runs": "from the separate reactants to saddle 2", "its_parts_by_ωB97M-V_kJ_per_mol": {"energy_in_a_vacuum": 24.8, "the_continuum": -26.8, "zero_point_energy": 9.3, "thermal_enthalpy": -0.8, "minus_T_times_entropy": 54.9}, "the_same_rise_by_the_structures'_B3LYP-D4_kJ_per_mol": 85.4}, "rates": [{"celsius": 25, "barrier_by_ωB97M-V_kJ_per_mol": 61.5, "log10_of_the_rate_per_second_with_1_mol_per_L_of_etchant": {"ωB97M-V": 2.0, "PBE0-D3(BJ)": 1.2, "r²SCAN-D4": 1.4, "LC-ωPBE-D3(BJ)": -2.3, "ωB97M-V in C-PCM": 0.0}, "log10_of_the_dilute_rate_constant_from_the_separate_reactants_by_ωB97M-V_L_per_mol_s": 2.0}, {"celsius": 80, "barrier_by_ωB97M-V_kJ_per_mol": 72.0, "log10_of_the_rate_per_second_with_1_mol_per_L_of_etchant": {"ωB97M-V": 2.2, "PBE0-D3(BJ)": 1.5, "r²SCAN-D4": 1.7, "LC-ωPBE-D3(BJ)": -1.4, "ωB97M-V in C-PCM": 0.5}}], "another_path": {"mechanism": "associative: the centre takes a new group, and the bond breaks afterwards", "points": ["the reactants' complex", {"point": "saddle 4", "what": "Between the two ends of its descents, Si2–F7 forms, H23 moves from F7 to O9, H27 moves from O9 to O10 and H28 moves from O10 to O1.", "unstable_mode_per_cm": "484i", "that_mode_mostly_changes": ["O10–H27", "O9–H27"], "free_energy_at_25_C_kJ_per_mol": {"ωB97M-V": 59.7, "PBE0-D3(BJ)": 57.9, "r²SCAN-D4": 51.7, "LC-ωPBE-D3(BJ)": 62.5, "ωB97M-V in C-PCM": 76.0}, "energy_without_thermal_terms_by_ωB97M-V_kJ_per_mol": 0.8, "centre": "Si2", "centre's_charge": 0.99, "centre's_neighbours": [{"atoms": "Si2–Si3", "group": "Si(Ge)(Ge)(Ge), which leaves", "length_ang": 2.355, "bond_order": 0.9, "charge": -0.1}, {"atoms": "Si2–O1", "group": "OH", "length_ang": 1.711, "bond_order": 0.67, "charge": -0.87, "hydrogen_bonds_accepted": 1, "angle_from_the_leaving_atom": 118}, {"atoms": "Si2–F7", "group": "F", "length_ang": 1.879, "bond_order": 0.32, "charge": -0.64, "hydrogen_bonds_accepted": 1, "angle_from_the_leaving_atom": 91}, {"atoms": "Si2–H12", "group": "H", "length_ang": 1.492, "bond_order": 0.88, "charge": -0.2, "angle_from_the_leaving_atom": 121}, {"atoms": "Si2–H13", "group": "H", "length_ang": 1.545, "bond_order": 0.78, "charge": -0.29, "angle_from_the_leaving_atom": 90}], "other_changing_bonds": [{"atoms": "O1–H28", "length_ang": 1.581, "bond_order": 0.16}, {"atoms": "F7–H23", "length_ang": 1.506, "bond_order": 0.16}, {"atoms": "O9–H27", "length_ang": 1.175, "bond_order": 0.45}, {"atoms": "O10–H27", "length_ang": 1.247, "bond_order": 0.39}], "other_imaginary_modes_counted_as_real_per_cm": ["32i"]}, {"point": "intermediate 3", "what": "an adduct", "molecules": "Ge₃Si₂H₁₃OF + 3 H₂O", "free_energy_at_25_C_kJ_per_mol": {"ωB97M-V": 8.8, "PBE0-D3(BJ)": 16.3, "r²SCAN-D4": 16.9, "LC-ωPBE-D3(BJ)": 14.1, "ωB97M-V in C-PCM": 14.6}, "energy_without_thermal_terms_by_ωB97M-V_kJ_per_mol": -53.8, "centre": "Si2", "centre's_charge": 0.94, "centre's_neighbours": [{"atoms": "Si2–Si3", "group": "Si(Ge)(Ge)(Ge), which leaves", "length_ang": 2.354, "bond_order": 0.94, "charge": -0.09}, {"atoms": "Si2–O1", "group": "OH₂", "length_ang": 2.126, "bond_order": 0.29, "charge": -0.74, "hydrogen_bonds_accepted": 0, "angle_from_the_leaving_atom": 91}, {"atoms": "Si2–F7", "group": "F", "length_ang": 1.713, "bond_order": 0.48, "charge": -0.66, "hydrogen_bonds_accepted": 0, "angle_from_the_leaving_atom": 96}, {"atoms": "Si2–H12", "group": "H", "length_ang": 1.479, "bond_order": 0.91, "charge": -0.18, "angle_from_the_leaving_atom": 118}, {"atoms": "Si2–H13", "group": "H", "length_ang": 1.48, "bond_order": 0.91, "charge": -0.18, "angle_from_the_leaving_atom": 119}], "imaginary_modes_counted_as_real_per_cm": ["8i"]}, {"point": "saddle 5", "what": "Between the two ends of its descents, Si2–Si3 breaks and H27 moves from O1 to O9.", "unstable_mode_per_cm": "81i", "that_mode_mostly_changes": ["Si2–Si3"], "free_energy_at_25_C_kJ_per_mol": {"ωB97M-V": 69.6, "PBE0-D3(BJ)": 75.1, "r²SCAN-D4": 69.8, "LC-ωPBE-D3(BJ)": 94.5, "ωB97M-V in C-PCM": 73.3}, "energy_without_thermal_terms_by_ωB97M-V_kJ_per_mol": 10.7, "centre": "Si2", "centre's_charge": 1.37, "centre's_neighbours": [{"atoms": "Si2–Si3", "group": "Si(Ge)(Ge)(Ge), which leaves", "length_ang": 3.185, "bond_order": 0.22, "charge": -0.37}, {"atoms": "Si2–O1", "group": "OH", "length_ang": 1.657, "bond_order": 0.72, "charge": -0.87, "hydrogen_bonds_accepted": 1, "angle_from_the_leaving_atom": 91}, {"atoms": "Si2–F7", "group": "F", "length_ang": 1.646, "bond_order": 0.57, "charge": -0.61, "hydrogen_bonds_accepted": 0, "angle_from_the_leaving_atom": 170}, {"atoms": "Si2–H12", "group": "H", "length_ang": 1.47, "bond_order": 0.87, "charge": -0.19, "angle_from_the_leaving_atom": 69}, {"atoms": "Si2–H13", "group": "H", "length_ang": 1.47, "bond_order": 0.87, "charge": -0.2, "angle_from_the_leaving_atom": 76}], "other_changing_bonds": [{"atoms": "O1–H27", "length_ang": 1.552, "bond_order": 0.17}, {"atoms": "O9–H27", "length_ang": 1.025, "bond_order": 0.65}]}, "intermediate 2", "saddle 3", "the products' complex"], "barrier_at_25_C_kJ_per_mol": {"ωB97M-V": 69.6, "PBE0-D3(BJ)": 75.1, "r²SCAN-D4": 69.8, "LC-ωPBE-D3(BJ)": 94.5, "ωB97M-V in C-PCM": 76.0}}, "net_reaction": {"about": "That bond's reaction with the neutral reagent, between separate molecules in the continuum with no explicit water, each at 1 mol/L but for water, which is pure. Against eight measured equilibria, ωB97M-V's net reactions are 28 kJ/mol (109%) too favourable for the four in which HF replaces a borate's OH, and 6 (47%) off on average for the rest. Against the NBS tables (Wagman et al., J. Phys. Chem. Ref. Data 11, Suppl. 2, 1982), ωB97M-V in SMD hydrates a lone HF 14 kJ/mol (43%) too weakly, and a water 4 kJ/mol (16%) too strongly, which by itself makes the side with HF too high.", "smiles": "F + O[SiH2][Si]([GeH3])([GeH3])[GeH3] >> O[SiH2]F + [GeH3][SiH]([GeH3])[GeH3]", "free_energy_at_25_C_kJ_per_mol": {"ωB97M-V": -137.2, "PBE0-D3(BJ)": -113.2, "r²SCAN-D4": -131.1, "LC-ωPBE-D3(BJ)": -120.0, "CCSD(T)": -132.4, "ωB97M-V in C-PCM": -139.7}, "energy_without_thermal_terms_by_ωB97M-V_kJ_per_mol": -127.7}, "other_saddles_or_held_points": {"about": "These are the structures' own B3LYP-D4 energies, with no thermal terms, above the reactants' complex. None is on the paths above.", "list": [{"between": ["intermediate 3", "intermediate 1"], "is_a_saddle": true, "energy_kJ_per_mol": 63.4, "changing_bonds_ang": ["O–H 1.45", "Si–Si 2.77", "O–H 1.06"]}]}, "starts_in_the_search": 8978, "series": ["SiH₂(OH) bound to a larger piece of Si or SiGe, in which what changes is the group that leaves", "SiH₂(OH)–Si(GeH₃)₃ with each etchant"], "structures_ang": {"the separate cluster": ["O 2.427 1.069 -1.700", "Si 0.762 0.986 -1.816", "Si -0.188 -0.009 0.078", "Ge -2.569 -0.072 -0.149", "Ge 0.663 -2.236 0.282", "Ge 0.410 1.251 2.021", "H 2.909 0.254 -1.489", "H 0.333 2.397 -1.973", "H 0.366 0.236 -3.041", "H -3.146 1.354 -0.273", "H -2.982 -0.871 -1.404", "H -3.207 -0.745 1.084", "H 2.204 -2.222 0.387", "H 0.101 -2.924 1.544", "H 0.274 -3.086 -0.947", "H 1.944 1.315 2.180", "H -0.124 2.696 1.922", "H -0.178 0.606 3.294"], "the reactants' complex": ["O 1.701 0.942 0.943", "Si 1.079 -0.289 1.875", "Si -0.983 -1.051 1.062", "Ge -2.759 0.410 1.720", "Ge -0.903 -1.165 -1.327", "Ge -1.411 -3.231 1.952", "F 0.476 2.899 -2.663", "O 3.208 0.251 -1.221", "O 1.715 0.946 -3.296", "O 0.048 2.808 0.032", "H 1.075 1.652 0.616", "H 0.945 0.149 3.292", "H 2.093 -1.374 1.825", "H -2.782 0.596 3.252", "H -2.607 1.807 1.075", "H -4.125 -0.160 1.281", "H 0.429 -1.777 -1.810", "H -2.056 -2.037 -1.868", "H -1.038 0.242 -1.945", "H -0.330 -4.232 1.491", "H -1.419 -3.208 3.495", "H -2.784 -3.748 1.471", "H 1.001 2.050 -2.940", "H 2.711 0.526 -0.410", "H 4.046 0.737 -1.187", "H 2.295 0.672 -2.523", "H 1.103 0.205 -3.435", "H -0.869 2.534 0.191", "H 0.142 2.845 -0.946"], "saddle 1": ["O -0.219 2.028 1.662", "Si 1.094 0.905 1.220", "Si -0.320 -0.937 0.757", "Ge -1.635 -1.379 2.712", "Ge -1.915 -0.577 -0.990", "Ge 0.835 -2.951 0.192", "F 2.548 -0.157 0.494", "O -0.901 2.883 -0.819", "O 0.749 1.871 -2.592", "O 2.197 0.025 -2.004", "H -0.885 1.709 2.288", "H 1.785 0.832 2.534", "H 1.582 1.901 0.238", "H -0.769 -1.915 3.875", "H -2.745 -2.420 2.443", "H -2.324 -0.087 3.213", "H -2.784 -1.844 -1.178", "H -1.241 -0.281 -2.346", "H -2.879 0.591 -0.679", "H -0.133 -4.156 0.107", "H 1.920 -3.309 1.233", "H 1.531 -2.838 -1.185", "H 2.386 -0.062 -1.009", "H -0.750 2.600 0.123", "H -1.806 2.600 -1.024", "H 1.310 2.617 -2.861", "H 0.127 2.221 -1.870", "H 1.461 0.941 -2.256", "H 1.782 -0.811 -2.277"], "intermediate 1": ["O -2.509 0.438 -0.041", "Si -1.339 1.538 0.617", "Si 0.972 1.244 0.221", "Ge 1.291 -0.546 -1.338", "Ge 1.894 3.190 -0.821", "Ge 2.308 0.712 2.132", "F -1.243 0.362 1.997", "O -0.571 -2.193 1.827", "O -1.702 -2.883 -2.343", "O -2.392 -2.087 0.028", "H -2.839 0.735 -0.903", "H -1.773 2.572 1.603", "H -1.497 2.458 -0.617", "H 0.267 -0.480 -2.498", "H 2.699 -0.514 -1.978", "H 1.128 -1.928 -0.667", "H 1.673 4.458 0.037", "H 1.249 3.456 -2.201", "H 3.417 3.052 -1.046", "H 3.820 0.694 1.804", "H 2.104 1.745 3.266", "H 1.951 -0.676 2.710", "H -0.693 -1.227 1.996", "H -1.640 -2.263 0.704", "H 0.311 -2.266 1.429", "H -0.966 -2.334 -2.662", "H -1.360 -3.792 -2.357", "H -2.467 -1.050 -0.015", "H -2.094 -2.417 -0.887"], "saddle 2": ["O 2.204 -1.135 -0.927", "Si 1.925 -2.071 0.426", "Si -1.062 -0.865 -0.378", "Ge -1.294 0.940 1.209", "Ge -2.586 0.017 -2.027", "Ge -2.570 -2.402 0.707", "F 3.454 -2.470 0.833", "O 2.403 1.830 1.894", "O 2.697 1.456 -0.619", "O 0.635 2.508 -1.712", "H 1.334 -0.965 -1.355", "H 1.416 -1.335 1.593", "H 1.249 -3.343 0.128", "H -0.277 0.833 2.390", "H -0.990 2.346 0.602", "H -2.669 1.132 1.916", "H -2.958 -1.032 -3.116", "H -3.956 0.570 -1.529", "H -1.954 1.198 -2.822", "H -3.955 -1.847 1.159", "H -1.952 -3.012 2.000", "H -2.907 -3.634 -0.182", "H 3.027 1.293 2.410", "H 1.873 1.875 -1.079", "H 1.519 1.512 2.158", "H 2.593 1.613 0.395", "H 2.620 0.464 -0.756", "H 0.193 1.895 -2.325", "H -0.011 2.630 -0.992"], "intermediate 2": ["O 0.287 0.255 2.427", "Si -0.281 1.638 3.092", "Si 1.051 0.484 -0.650", "Ge 2.601 -1.025 -1.713", "Ge -0.850 0.039 -2.067", "Ge 1.769 2.528 -1.707", "F -1.830 1.851 2.612", "O -0.309 -3.159 -0.011", "O -1.314 -1.783 1.900", "O -3.140 -0.223 1.009", "H 0.622 0.331 1.444", "H 0.453 2.820 2.610", "H -0.327 1.487 4.554", "H 2.630 -1.039 -3.270", "H 2.344 -2.509 -1.314", "H 4.074 -0.760 -1.290", "H -0.736 0.430 -3.570", "H -2.149 0.756 -1.582", "H -1.260 -1.466 -2.099", "H 0.803 3.714 -1.422", "H 3.152 3.013 -1.186", "H 1.913 2.498 -3.258", "H -2.081 -1.221 1.501", "H -0.647 -2.764 -0.835", "H 0.656 -3.057 -0.077", "H -0.642 -1.098 2.198", "H -0.886 -2.331 1.138", "H -2.929 0.597 1.491", "H -2.973 -0.004 0.074"], "saddle 3": ["O 0.293 0.258 2.274", "Si -0.230 1.658 2.897", "Si 1.020 0.428 -0.710", "Ge 2.633 -1.071 -1.674", "Ge -0.908 0.037 -2.096", "Ge 1.765 2.562 -1.529", "F -1.817 1.861 2.521", "O -0.329 -3.186 -0.006", "O -1.244 -1.752 1.934", "O -3.204 -0.283 1.119", "H 0.644 0.318 1.111", "H 0.455 2.820 2.295", "H -0.187 1.656 4.373", "H 2.728 -1.035 -3.223", "H 2.345 -2.555 -1.311", "H 4.071 -0.794 -1.158", "H -0.734 0.372 -3.603", "H -2.144 0.856 -1.629", "H -1.381 -1.445 -2.066", "H 0.766 3.698 -1.181", "H 3.118 2.990 -0.899", "H 1.974 2.646 -3.066", "H -2.063 -1.256 1.572", "H -0.690 -2.799 -0.823", "H 0.635 -3.103 -0.107", "H -0.575 -0.996 2.139", "H -0.858 -2.316 1.171", "H -2.933 0.566 1.514", "H -3.152 -0.135 0.160"], "the products' complex": ["O 1.119 -2.567 0.240", "Si 2.195 -1.762 1.159", "Si 0.103 1.425 0.012", "Ge 1.808 2.830 0.920", "Ge -1.587 0.983 1.643", "Ge -0.895 2.375 -1.939", "F 3.035 -2.836 2.049", "O 0.421 -1.871 -2.398", "O -1.421 -2.726 0.830", "O -2.172 -1.542 -1.509", "H 0.736 0.144 -0.395", "H 1.546 -0.863 2.130", "H 3.187 -1.109 0.288", "H 2.897 3.131 -0.132", "H 1.208 4.171 1.390", "H 2.484 2.154 2.132", "H -1.998 2.296 2.344", "H -2.846 0.381 0.987", "H -1.089 -0.003 2.721", "H -2.041 1.473 -2.446", "H -1.486 3.766 -1.628", "H 0.135 2.532 -3.078", "H 0.155 -2.652 0.536", "H 0.784 -2.099 -1.514", "H 0.824 -1.016 -2.614", "H -1.794 -2.242 0.048", "H -1.655 -2.190 1.604", "H -2.384 -0.596 -1.470", "H -1.269 -1.585 -1.911"], "saddle 4": ["O -0.736 1.738 -1.361", "Si -0.017 0.239 -1.766", "Si 0.706 -1.136 0.005", "Ge 2.780 -2.173 -0.588", "Ge 1.219 0.339 1.822", "Ge -0.721 -2.857 0.857", "F -1.754 -0.469 -1.654", "O 1.057 3.734 -0.734", "O -3.348 -0.155 0.259", "O -2.267 1.950 0.724", "H -0.066 2.453 -1.245", "H -0.052 -0.261 -3.172", "H 1.397 0.850 -1.878", "H 3.407 -2.914 0.616", "H 2.595 -3.213 -1.717", "H 3.816 -1.138 -1.082", "H 2.058 -0.344 2.926", "H 2.022 1.567 1.331", "H -0.062 0.879 2.504", "H 0.031 -3.813 1.811", "H -1.316 -3.718 -0.281", "H -1.914 -2.285 1.662", "H -2.749 -0.391 -0.527", "H 1.696 3.951 -1.431", "H 1.591 3.311 -0.041", "H -3.165 -0.818 0.949", "H -2.874 0.869 0.588", "H -1.645 1.926 -0.082", "H -1.691 1.879 1.505"], "intermediate 3": ["O -1.835 0.707 0.245", "Si -1.259 0.942 -1.788", "Si 0.896 0.124 -1.311", "Ge 2.294 1.908 -0.541", "Ge 1.884 -0.682 -3.337", "Ge 1.025 -1.634 0.303", "F -0.976 1.209 -3.457", "O -2.434 -1.683 1.461", "O -1.317 -0.472 3.738", "O -0.526 1.757 2.341", "H -0.701 0.975 2.921", "H -1.560 2.355 -1.470", "H -2.373 -0.014 -1.975", "H 2.181 3.141 -1.465", "H 3.776 1.472 -0.515", "H 1.926 2.363 0.889", "H 0.986 -1.738 -4.020", "H 2.116 0.460 -4.351", "H 3.253 -1.345 -3.060", "H 0.001 -2.755 0.011", "H 2.432 -2.273 0.263", "H 0.781 -1.129 1.738", "H -2.033 -0.197 0.587", "H -3.375 -1.917 1.502", "H -1.987 -2.472 1.114", "H -0.589 -1.020 4.069", "H -1.695 -0.982 2.987", "H 0.426 1.739 2.156", "H -1.316 1.159 0.967"], "saddle 5": ["O 1.558 1.526 -0.470", "Si 1.309 0.612 -1.830", "Si -0.547 -1.410 -0.215", "Ge -1.262 -2.516 -2.235", "Ge 0.858 -3.177 0.634", "Ge -2.498 -1.922 1.116", "F 2.300 1.435 -2.855", "O 0.062 3.923 1.875", "O 1.456 4.070 -0.165", "O 0.327 1.209 1.914", "H 0.809 0.786 2.643", "H 1.900 -0.734 -1.798", "H -0.007 0.768 -2.466", "H -2.532 -1.863 -2.855", "H -1.599 -4.033 -2.141", "H -0.190 -2.422 -3.361", "H 0.278 -4.625 0.631", "H 1.293 -2.936 2.110", "H 2.199 -3.297 -0.149", "H -3.752 -1.116 0.668", "H -2.977 -3.405 1.151", "H -2.307 -1.541 2.614", "H -0.856 4.214 1.751", "H 0.818 4.086 0.702", "H 0.024 2.940 1.991", "H 0.992 4.507 -0.902", "H 1.549 3.076 -0.399", "H -0.351 0.562 1.642", "H 1.144 1.283 0.399"]}, "run_times": ["search by a learned potential (OrbMol-v2) plus a model of solvation (29 atoms): 672 s on 32 vCPUs (AMD EPYC).", "convergence of saddles, with the descents to their ends, by B3LYP-D4 in C-PCM water, in PySCF, 5 runs (29 atoms): 862 to 3,323 s each on 16 vCPUs (AMD EPYC, Intel Xeon).", "relaxation of the lowest candidates by B3LYP-D4 in C-PCM water, in PySCF, 5 runs (29 atoms): 463 to 866 s each on 16 vCPUs (AMD EPYC, Intel Xeon).", "vibrations by B3LYP-D4 in C-PCM water, in PySCF, 10 runs (29 atoms): 746 to 1,271 s each on 32 vCPUs (AMD EPYC, Intel Xeon).", "search by a learned potential (OrbMol-v2) plus a model of solvation, 3 runs (11 to 18 atoms): 29 to 238 s each on 16 vCPUs (AMD EPYC, Intel Xeon).", "relaxation of the lowest candidates by B3LYP-D4 in C-PCM water, in PySCF (18 atoms): 210 s on 8 vCPUs (Intel Xeon).", "vibrations by B3LYP-D4 in C-PCM water, in PySCF, 2 runs (14 to 18 atoms): 179 to 345 s each on 16 vCPUs (AMD EPYC).", "relaxation of the lowest candidates by B3LYP-D4 in C-PCM water, in PySCF, 4 runs (2 to 14 atoms): 12 to 132 s each on 4 vCPUs (AMD EPYC, Intel Xeon).", "vibrations by B3LYP-D4 in C-PCM water, in PySCF, 3 runs (2 to 11 atoms): 7 to 113 s each on 4 vCPUs (AMD EPYC).", "search by a learned potential (OrbMol-v2) plus a model of solvation, 2 runs (2 to 6 atoms): 11 to 99 s each on 4 vCPUs (AMD EPYC).", "def2-TZVPD single points in PySCF, in four functionals in SMD water, and in ωB97M-V also in C-PCM and a vacuum, 10 runs (29 atoms): 569 to 812 s each on 8 vCPUs (AMD EPYC, Intel Xeon).", "def2-TZVPD single points in PySCF, in four functionals in SMD water, and in ωB97M-V also in C-PCM and a vacuum, 5 runs (2 to 18 atoms): 11 to 438 s each on 4 vCPUs (AMD EPYC)."]}